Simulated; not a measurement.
{"formula": "Ta5Nb6Pd", "space_group": "Immm", "property": "electric field gradients and quadrupole couplings", "method": {"name": "r²SCAN", "program": "our DFT code", "known_error": "In our tests on 74 crystals, 83 quadrupole couplings of various elements lay typically 10% from the measured ones, and within 25% four times in five, though small ones can be far off."}, "notes": ["The gradients are for atoms at rest. Vzz is the tensor's principal value of largest size. A coupling is the size of eQVzz/h, for the isotope's tabulated quadrupole moment Q (Stone, IAEA, INDC(NDS)-0833, 2021). A site's number counts its element's sites in the structure's order.", "Spin–orbit coupling is left out, which can move the gradients at and beside Ta. In our tests it moved some heavy elements' by next to nothing, and Bi's in Bi₂Se₃ by over half.", "The gradient at Pd is what is left of large parts that cancel. In our repeats of gradients over 0.3 × 10²¹ V/m² that passed our other checks, our DFT code's and VASP's sizes differed by over a quarter at 3 of 36 sites of Pd and 12 of 55 of Pt."], "caution": "Some of these results are doubtful; see the notes after them.", "values": {"sites": {"Ta1": {"Vzz_1e21_V_per_m2": 28.7, "asymmetry": 0.18, "isotope": "181Ta", "quadrupole_coupling_size_MHz": 2199, "highest_NQR_line_MHz": 470}, "Ta2": {"Vzz_1e21_V_per_m2": -15.8, "asymmetry": 0.53, "isotope": "181Ta", "quadrupole_coupling_size_MHz": 1212, "highest_NQR_line_MHz": 252}, "Ta3": {"Vzz_1e21_V_per_m2": -2.19, "asymmetry": 0.78, "isotope": "181Ta", "quadrupole_coupling_size_MHz": 168, "highest_NQR_line_MHz": 33.7}, "Nb1": {"Vzz_1e21_V_per_m2": -0.97, "asymmetry": 0.35, "Vzz_axis": "along c", "isotope": "93Nb", "quadrupole_coupling_size_MHz": 7.54, "highest_NQR_line_MHz": 1.24}, "Nb2": {"Vzz_1e21_V_per_m2": 1.45, "asymmetry": 0.39, "Vzz_axis": "along its bonds to Pd and Ta", "isotope": "93Nb", "quadrupole_coupling_size_MHz": 11.2, "highest_NQR_line_MHz": 1.85}, "Pd": {"Vzz_1e21_V_per_m2": -1.04, "asymmetry": 0.26, "isotope": "105Pd", "quadrupole_coupling_size_MHz": 16.5, "highest_NQR_line_MHz": 4.9}}}, "structure": {"cell": {"a": 4.71, "b": 6.569, "c": 13.758}, "sites": [["Ta", "2a", 0, 0, 0], ["Ta", "4i", 0, 0, 0.3321], ["Ta", "4j", 0.5, 0, 0.1652], ["Nb", "4h", 0, 0.2511, 0.5], ["Nb", "8l", 0, 0.2484, 0.1673], ["Pd", "2d", 0.5, 0, 0.5]], "relaxed_in": "r²SCAN", "starting_structure": "a calculated one from the Alexandria database"}, "ground_state": {"method": "r²SCAN", "program": "our DFT code", "energy_above_hull_meV_per_atom": 37, "magnetic_order": "none"}, "notes_on_the_results": {"notes": ["At Nb2, a coarser mesh of k-points changes the gradient by 8%.", "By Löwdin's projections, Nb1's d orbitals hold 4.35 electrons, and dxy + dx²−y² − (dxz + dyz)/2 − dz² is −0.17, with z along the axis of Vzz; Nb2's d orbitals hold 4.37 electrons, and dxy + dx²−y² − (dxz + dyz)/2 − dz² is +0.10, with z along the axis of Vzz. These counts move charge from anions to cations, so they compare only between sites with like neighbours, and to about 0.03 electron. A positive imbalance makes Vzz more positive, but uneven p orbitals, which aren't counted, often outweigh it.", "At Ta1, Ta2, Ta3 and Pd, a coarser mesh of k-points may change the gradient by up to a quarter, or by 0.04 × 10²¹ V/m² where it is small."]}, "run_times": {"this_property": ["Our DFT code, r²SCAN single point with electric field gradients, 2 runs (12 atoms): 10 s (432 k-points) and 17 s (960 k-points) on 16 vCPUs (AMD EPYC).", "Our DFT code, r²SCAN single point (12 atoms, 432 k-points): 14 s on 16 vCPUs (AMD EPYC).", "Together these used 11 vCPU-minutes."]}}